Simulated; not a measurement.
{"compound": "C24H54Ge3O3", "formula": "C24H54Ge3O3", "g_per_mol": 608.6, "smiles": "C[C](C)(C)[Ge]1([C](C)(C)C)[O][Ge]([C](C)(C)C)([C](C)(C)C)[O][Ge]([C](C)(C)C)([C](C)(C)C)[O]1", "crystal": "This packing is hypothetical. The start is the measured structure of C24H54O3Si3 (at 133 K, Herbst-Irmer and Sheldrick, 2002, doi:10.1107/S0108768102001039; COD 2103123), with its Si replaced by Ge. A real crystal of the compound, if there is one, may pack or join in another way, which would probably make it less volatile. As it's used here, it's in R-3c and is made of molecules, with 2 C24H54Ge3O3 in a primitive cell.", "method": "Plane-wave PAW DFT in VASP 6.6.1, at 520 eV, without spin–orbit coupling. rev-vdW-DF2 relaxed the crystal, with its cell and in its starting symmetry unless a mode at Γ proved clearly unstable, and the free molecule. r²SCAN-D4, r²SCAN+rVV10 and, in all but the dearest crystals, PBE0-D4 are single points on those structures. The compound is taken to stay this crystal and to evaporate whole: melting, other crystal forms, the loss of a ligand and decomposition weren't calculated, so a value doesn't show that it can be sublimed. Each molecule is in a cube that keeps it over 9 Å from its images, with a dipole correction. The crystal's k-mesh is 2×2×1 for its energies, in a primitive cell of 10.1×10.1×17.3 Å, and repeats over at least 10.5 Å for its relaxation. PBE0's exact exchange is cut off at 7 Å in both phases. No larger or smaller molecule was tried in the vapour. Its vibrations weren't calculated, so it has no vapour pressure, and the crystal's stability is untested.", "known_errors": ["In a check against measurements, rev-vdW-DF2 met our marks for enthalpies and temperatures, but missed our mark for changes between like compounds. They're mostly halides, carbonyls, cyclopentadienyls and β-diketonates, with no amide or alkoxide. Some vibrations, single points and gases' shapes were redone after its first scores.", "On 69 measured crystals the enthalpy's mean error was 13% in rev-vdW-DF2, 13% in r²SCAN-D4, 19% in r²SCAN+rVV10 and 11% in PBE0-D4, with biases of +8%, +3%, +17% and +3%. Part of that is the measurements', as two of one compound differ by 13% on average, in the 39 that have several. In rev-vdW-DF2 the change between 92 like pairs was off by 14 kJ/mol (81% of its mean size), with the right sign in 40 of the 53 changes of 10 kJ/mol or more.", "On 29, the kelvins at which a measured pressure is reached were off by 8%, 12%, 8% and 12%, in that order of methods, and the pressures by a mean 1.0, 1.6, 1.0 and 1.7 powers of ten. For the 16 metal-organics, hypothetical packings included, log10 of the calculated pressure over the measured one averaged +1.2, +1.9, +0.1 and +2.4, and 9 M(acac)3's entropies of sublimation were 12 to 20% too high, which r²SCAN+rVV10's high enthalpies offset.", "Hypothetical packings were off by 24% in 25 enthalpies and 15% in 6 temperatures, in rev-vdW-DF2. The worst temperature, ZrBr4's, was off by -44%.", "A second DFT program, our DFT code, repeated 44 early crystals' static energies on the same structures. It differed by a mean 1.5% in r²SCAN+rVV10, but was always lower in rev-vdW-DF2: by 4 to 7% for compounds with carbon, and by up to 18% for halides.", "In small crystals, 680 eV (six tested) or finer grids (five) moved the static energies by 0.6% at most. Another 3 Å on the least vacuum and the mesh's least repeat (eleven) moved them by up to 0.3%, or 2% in SbI3. A larger cell for the vibrations moved six crystals' entropies by up to 1.6%, and their lowest optical modes by up to 7%, but in 39 whose first cell had forces of over 0.04 eV/Å it moved the entropy by up to 6%, and in 17 of those a low mode by 10 to 58%. ", "For a random 30 early molecules of over 35 atoms, a longer search of the gas's shapes, from another seed, gained at most 0.6 kJ/mol (0.3% of the static energy). "], "spin": {"net_unpaired_electrons": "0", "about": "No other spin of the crystal's own molecule was calculated."}, "sublimation": [{"change": "C24H54Ge3O3, crystal → C24H54Ge3O3, gas", "static_energy_kJ_per_mol": {"rev-vdW-DF2": 152.5, "r²SCAN-D4": 135.4, "r²SCAN+rVV10": 159.4, "PBE0-D4": 122.7, "range": "36.7 kJ/mol, 26% of their mean size"}, "enthalpy_at_298_K_kJ_per_mol_guessed_as_2RT_less": {"rev-vdW-DF2": 147.6, "r²SCAN-D4": 130.4, "r²SCAN+rVV10": 154.5, "PBE0-D4": 117.8, "range": "36.7 kJ/mol, 27% of their mean size"}}], "parts_of_the_first_static_energy_kJ_per_mol": {"parting_the_rigid_molecules_in_rev-vdW-DF2": 156.8, "their_relaxing_in_the_gas_in_rev-vdW-DF2": -4.3, "the_D4_term_of_r²SCAN-D4": 98.5, "the_D4_term_of_PBE0-D4": 149.6}, "in_rev-vdW-DF2": {"mean_bonds_Å": {"relaxed_crystal": {"Ge–O": 1.809, "Ge–C": 2.011}, "gas": {"Ge–O": 1.807, "Ge–C": 2.014}}, "crystal": {"density_g_per_cm3": 1.414, "short_contacts_between_molecules_Å": {"C···H": 2.71, "H···H": 2.45, "C···C": 3.7}, "space_group": "R-3c", "hall_symbol": "-R 3 2\"c", "cell_Å_and_degrees": [10.061, 10.061, 48.919, 90.0, 90.0, 120.0], "fractional_sites": "Ge 0.8560 0.3333 0.0833; O 0.6667 0.1650 0.0833; C 0.0334 0.2305 0.0512; C 0.0936 0.5028 0.0438; C 0.8530 0.2810 0.0248; C 0.9657 0.3370 0.0487; H 0.9446 0.1118 0.0560; H 0.1250 0.2691 0.0666; H 0.0846 0.2275 0.0313; H 0.0479 0.5818 0.0422; H 0.1547 0.5099 0.0246; H 0.1794 0.5449 0.0604; H 0.8013 0.3536 0.0215; H 0.7602 0.1617 0.0279; H 0.9147 0.2848 0.0058"}, "gas": {"C24H54Ge3O3": {"search": "The learned potential OrbMol-v2 relaxed 32 shaken starts, with any groups turned, and no other isomer tried. DFT relaxed the shape that it has in the crystal's start, and the potential's lowest. They ended within 0.3 kJ/mol.", "dipole_D": 0.02, "structure_Å": "Ge -0.140 -1.536 -1.115; Ge 0.201 1.725 -0.778; Ge -0.061 -0.190 1.893; O 0.054 0.168 -1.683; O -0.179 -1.534 0.691; O 0.124 1.366 0.991; C 1.305 -2.917 -3.232; C 1.612 -3.844 -0.906; C 2.723 -1.707 -1.595; C -1.916 -3.785 -1.634; C -2.129 -1.828 -3.213; C -3.034 -1.702 -0.880; C 1.991 4.021 -0.727; C 2.317 2.415 -2.645; C 3.072 1.823 -0.331; C -1.115 3.508 -2.667; C -1.575 3.958 -0.227; C -2.627 2.007 -1.395; C 1.290 -1.593 4.057; C 2.009 0.796 3.678; C 2.716 -1.024 2.109; C -1.555 0.766 4.202; C -2.233 -1.496 3.313; C -2.851 0.603 2.093; C 1.469 -2.570 -1.747; C -1.909 -2.255 -1.756; C 2.002 2.546 -1.150; C -1.371 2.874 -1.293; C 1.586 -0.516 3.005; C -1.777 -0.079 2.940; H 1.174 -2.014 -3.850; H 0.457 -3.591 -3.423; H 2.217 -3.432 -3.588; H 1.692 -3.615 0.168; H 2.528 -4.385 -1.208; H 0.764 -4.532 -1.039; H 2.912 -1.436 -0.549; H 2.648 -0.785 -2.189; H 3.603 -2.273 -1.956; H -2.910 -4.168 -1.930; H -1.732 -4.111 -0.597; H -1.173 -4.269 -2.284; H -3.126 -2.169 -3.551; H -1.383 -2.263 -3.895; H -2.089 -0.734 -3.326; H -3.098 -0.608 -0.935; H -2.902 -1.993 0.172; H -4.002 -2.110 -1.226; H 3.000 4.449 -0.877; H 1.289 4.630 -1.314; H 1.740 4.137 0.340; H 3.331 2.809 -2.845; H 1.613 2.981 -3.274; H 2.291 1.365 -2.975; H 3.148 0.761 -0.598; H 2.872 1.901 0.748; H 4.059 2.286 -0.527; H -0.939 2.744 -3.442; H -0.261 4.201 -2.666; H -2.007 4.088 -2.971; H -1.723 3.521 0.773; H -2.474 4.554 -0.474; H -0.725 4.653 -0.167; H -2.509 1.219 -2.154; H -3.486 2.638 -1.692; H -2.880 1.535 -0.437; H 2.214 -1.811 4.625; H 0.958 -2.536 3.593; H 0.527 -1.281 4.786; H 2.947 0.636 4.242; H 1.255 1.164 4.390; H 2.189 1.592 2.939; H 2.994 -0.291 1.340; H 2.441 -1.966 1.612; H 3.615 -1.216 2.725; H -2.515 0.873 4.741; H -1.201 1.780 3.956; H -0.839 0.311 4.901; H -3.207 -1.445 3.836; H -1.524 -2.002 3.984; H -2.361 -2.128 2.421; H -3.075 0.039 1.178; H -2.551 1.623 1.811; H -3.789 0.675 2.677"}}}, "run_times": ["r²SCAN single point on a molecule, to choose its spin, in VASP (84 atoms): 49 s on 32 vCPUs (Intel Xeon).", "rev-vdW-DF2 relaxation of a crystal and its cell in VASP (168 atoms): 1,362 s on 16 vCPUs (Intel Xeon).", "single points on a crystal, up to r²SCAN+rVV10, in VASP (168 atoms): 894 s on 16 vCPUs (Intel Xeon).", "single points on a crystal, up to PBE0, in VASP (168 atoms): 5,680 s on 16 vCPUs (Intel Xeon).", "rev-vdW-DF2 single point on a molecule in its crystal's shape, in VASP (84 atoms): 159 s on 32 vCPUs (AMD EPYC).", "a search of a molecule's shapes, with the learned potential OrbMol-v2 (84 atoms): 244 s on 8 vCPUs (AMD EPYC).", "rev-vdW-DF2 relaxation of a molecule in VASP, 2 runs (84 atoms): 281 to 477 s each on 32 vCPUs (AMD EPYC, Intel Xeon).", "single points on a molecule, up to r²SCAN+rVV10, in VASP (84 atoms): 606 s on 32 vCPUs (Intel Xeon).", "single points on a molecule, up to PBE0, in VASP (84 atoms): 479 s on 32 vCPUs (AMD EPYC)."]}